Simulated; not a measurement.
{"formula": "BaP4Te2", "space_group": "Pnma", "property": "self-trapping of a carrier as a small polaron", "of": {"carrier": "electron"}, "method": {"name": "r²SCAN+rVV10 supercell at one k-point, searched from several distortions in PBEsol, with the carrier's self-interaction avoided by taking its energy from an orbital of the distorted, neutral cell and its forces from a run with a twentieth of it, and corrected for the cell's size", "program": "VASP 6.6.1, with our DFT code for the permittivities, and pydefect 0.10.1 for the correction", "known_error": "In 34 cases in oxides and halides, of which only three were free holes, it agreed with measurement on whether a carrier traps itself."}, "notes": ["A starting distortion around a single atom was calculated for Te, and for no other element.", "Only a few of the crystal's bonds and sites were distorted, so a trap elsewhere isn't ruled out.", "The values leave out spin–orbit coupling.", "The remaining notes are on the crystal's structure and ground state.", "The gap in r²SCAN+rVV10 is typically 20 to 30% too narrow, by our tests."], "structure": {"cell": {"a": 16.564, "b": 6.498, "c": 7.095}, "sites": [["Ba", "4c", 0.1621, 0.25, 0.1003], ["P", "4c", 0.0967, 0.25, 0.6659], ["P", "4c", 0.3785, 0.25, 0.1206], ["P", "8d", 0.0651, 0.0063, 0.4619], ["Te", "4c", 0.2473, 0.25, 0.5952], ["Te", "4c", 0.4373, 0.25, 0.4404]], "relaxed_in": "r²SCAN+rVV10", "starting_structure": "a measured one from the Crystallography Open Database"}, "values": {"trapping_energy_eV": 0.0}, "ground_state": {"method": "r²SCAN+rVV10", "program": "our DFT code", "energy_above_hull_meV_per_atom": 0, "magnetic_order": "none"}, "notes_on_the_results": {"notes": ["The supercell has 56 atoms, and its images lie 9.6 Å apart. In that cell, at one mean-value k-point, away from Γ, VASP relaxed four starting distortions with PBEsol, and then with r²SCAN+rVV10 the two lowest that stayed localised and the likeliest that didn't. In r²SCAN+rVV10, at that k-point, the undistorted cell's lowest empty orbital is 60% on P, 34% on Te and 6% on Ba, counting only what lies within spheres about the atoms, which would miss much of it if it is s-like.", "No self-trapped electron was found. Held on and around one Te (one with 1 P neighbour), it costs 0.09 eV more than a free electron at the conduction-band bottom, and is on the verge of spreading out. So the trapping energy is given as 0, though that cost is within this method's error. A large polaron, wider than the cell, isn't ruled out."]}, "run_times": {"this_property": ["Our DFT code, r²SCAN single point (28 atoms, 18 k-points): 19 s on 4 vCPUs (AMD EPYC).", "Our DFT code, r²SCAN single point (28 atoms, 60 k-points): 16 s on 16 vCPUs (AMD EPYC).", "Our DFT code, r²SCAN single point with band energies, 3 runs (28 atoms, 18 k-points): from 12 s (bands at 11 k-points) to 20 s (bands at 37 k-points) on 16 vCPUs, summing to 47 s.", "Our DFT code, r²SCAN DFPT Γ-point phonons, permittivity and Born charges with their ground state (28 atoms, 32 k-points, further k-points of its own for the field's response): 5.5 min on 16 vCPUs (Intel Xeon).", "pydefect, finite-size charge corrections, 5 runs: 3 to 9 s each on 4 vCPUs, summing to 24 s."]}}